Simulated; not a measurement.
{"formula": "KAuH2Cl8", "space_group": "P-1", "property": "spin–orbit splittings at the band edges", "method": {"name": "r²SCAN with spin–orbit coupling", "program": "dft", "known_error": "In our tests on 11 semiconductors with no atom heavier than tellurium, r²SCAN's split-off energies were typically 5% under the measured ones (in Carrier and Wei, arXiv:cond-mat/0403409), while its gaps are usually too narrow, and its spin splittings have had only one test against measurement (Sakano et al., arXiv:1205.3005)."}, "notes": ["The bands, and so the gap, were made self-consistent with spin–orbit coupling, with no atom moved.", "The crystal has an inversion, which with time reversal keeps every level twofold, so no band's spins are split.", "Coordinates of k are in the reciprocal axes of the conventional cell.", "The remaining notes are on the crystal's structure and ground state.", "In our tests on compounds of Rh, Ir, Pd, Pt or Au with oxygen or a halogen, the gap in r²SCAN+rVV10 was typically 30 to 50% narrower than HSE06's, which may itself be too wide."], "caution": "The crystal's structure or ground state is in some doubt; see the notes after the results.", "values": {"r²SCAN_gap_without_the_coupling_eV": 1.87, "r²SCAN_gap_with_the_coupling_eV": 1.9, "valence_top_at": "zone-boundary point k = (0.5, −0.5, 0.5)", "conduction_bottom_at": "near k = (−0.33, 0.54, 0.46)", "valence_spin_splitting_meV": 0, "valence_spin_splitting_coefficient_α_eV_Å": 0, "conduction_spin_splitting_meV": 0, "conduction_spin_splitting_coefficient_α_eV_Å": 0}, "structure": {"cell": {"a": 4.146, "b": 8.51, "c": 8.914, "alpha": 76.03, "beta": 80.34, "gamma": 102.67}, "sites": [["K", "1a", 0, 0, 0], ["Au", "1c", 0, 0.5, 0], ["H", "2i", 0.2399, 0.7828, 0.4027], ["Cl", "2i", -0.0237, 0.285, 0.2178], ["Cl", "2i", 0.3103, 0.6904, 0.102], ["Cl", "2i", 0.3849, 0.5595, 0.5709], ["Cl", "2i", 0.2633, 0.9399, 0.3388]], "relaxed_in": "r²SCAN+rVV10", "starting_structure": "a calculated one from the Alexandria database"}, "ground_state": {"method": "r²SCAN+rVV10", "program": "dft", "energy_above_hull_meV_per_atom": 33, "magnetic_order": "none"}, "notes_on_the_results": {"notes": ["Without the coupling, neither edge is a threefold level that lies clear of the other bands, so no split-off energy is given.", "The remaining notes are on the crystal's structure and ground state.", "The crystal's relaxation moved far from the starting structure."]}, "run_times": {"this_property": ["r²SCAN single point (12 atoms, 36 k-points): 8 s on 4 vCPUs (Intel Xeon).", "r²SCAN single point (12 atoms, 144 k-points): 11 s on 16 vCPUs (Intel Xeon).", "r²SCAN single point with band energies (12 atoms, 36 k-points, bands at 134 k-points): 14 s on 16 vCPUs (Intel Xeon).", "r²SCAN single point with band energies, 2 runs (12 atoms, 36 k-points): 16 s (bands at 30 k-points) and 18 s (bands at 39 k-points) on 4 vCPUs (Intel Xeon).", "r²SCAN+SOC single point with band energies (12 atoms, 36 k-points, with a search for the band edges over many further k-points): 17 s on 16 vCPUs (Intel Xeon).", "Together these used 14 vCPU-minutes."]}}